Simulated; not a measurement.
{"formula": "K3Cd2PdF9", "space_group": "P-3m1", "property": "relaxed structure and formation energy", "method": {"name": "r²SCAN", "program": "dft", "known_error": "On oxides and halides in our tests, it missed measured formation enthalpies by 0.07 eV per atom and volumes by 1% on average. Its competing phases and elements may have used any of our builds. Put on one zero, their energies agreed within 0.13 meV per atom in nine of ten, but about one magnetic run in fifty ended in another state."}, "notes": ["A learned potential took the relaxation's first steps, and DFT finished it. No distortion of lower symmetry was looked for, except any that an order of spins or orbitals brings, so the crystal may be unstable against one.", "The hull is built from a list of measured and predicted phases of these elements, in the same method. Most of those were relaxed by a learned potential and then loosely by DFT, which in a few left the potential's cell as it was.", "In our tests the cohesive energies of 22 transition metals missed by 0.4 eV per atom on average, and a compound carries its elements' errors in proportion.", "A label such as K1 counts that element's sites, in the structure's order.", "The formation energy is relative to bcc K, hcp Cd, fcc Pd (ferromagnetic in r²SCAN, unlike the real metal; the moments lower that metal by about 10 meV per Pd atom) and F₂ molecules.", "Our list of phases has no other structure of this formula, so none was compared.", "Its gap is called direct or indirect in the zone of the magnetic cell, which is twice as large as the crystal's primitive cell and folds its bands.", "r²SCAN can choose the wrong magnetic order, or give one to a crystal that really has none."], "caution": "Some of these results are doubtful; see the notes after them.", "structure": {"cell": {"a": 6.152, "c": 7.55}, "sites": [["K", "1a", 0, 0, 0], ["K", "2d", "1/3", "2/3", 0.3434], ["Cd", "2d", "1/3", "2/3", 0.8319], ["Pd", "1b", 0, 0, 0.5], ["F", "3e", 0.5, 0, 0], ["F", "6i", 0.1661, 0.8339, 0.6626]], "relaxed_in": "r²SCAN", "before_relaxation": {"source": "a calculated one from the Alexandria database", "space_group": "P-3m1", "cell": {"a": 6.261, "c": 7.682}, "sites": [["K", "1a", 0, 0, 0], ["K", "2d", "1/3", "2/3", 0.3435], ["Cd", "2d", "1/3", "2/3", 0.8318], ["Pd", "1b", 0, 0, 0.5], ["F", "3e", 0.5, 0, 0], ["F", "6i", 0.1657, 0.8343, 0.6625]]}}, "values": {"formation_energy_eV_per_atom": -2.479, "energy_above_hull_meV_per_atom": 36, "cohesive_energy_eV_per_atom": 3.59, "band_gap_eV": 1.98, "gap_is_direct": false, "least_direct_gap_eV": 2.12, "density_g_per_cm3": 4.16, "volume_Å3_per_atom": 16.5, "magnetic_order": "antiferromagnetic", "kind_of_order_is_decided_in_this_method": true, "net_moment_μB_per_formula_unit": 0.0, "dimensions_of_bonding": 3, "is_polar": false, "nearest_neighbours_Å": {"Pd–F": 2.15, "Cd–F": 2.18, "K–F": 3.0}, "neighbours": {"K1": "12 F (6 at 3.08 and 6 at 3.10 Å) [KF₁₂ cuboctahedron]", "K2": "12 F (3 at 3.00, 6 at 3.08 and 3 at 3.14 Å) [KF₁₂ cuboctahedron]", "Cd": "6 F (3 at 2.18 and 3 at 2.19 Å) [CdF₆ octahedron]", "Pd": "6 F at 2.15 Å [PdF₆ octahedron]", "F1": "2 Cd at 2.18 Å (180° apart) and 4 K (2 at 3.08 and 2 at 3.14 Å)", "F2": "1 Pd at 2.15 Å, 1 Cd at 2.19 Å (Pd–F–Cd 179°) and 4 K (1 at 3.00, 2 at 3.08 and 1 at 3.10 Å)"}, "shortest_distances_of_other_pairs_Å": {"K–Cd": 3.69, "K–Pd": 3.74}, "lowest_mixture_of_other_formulas": [{"formula": "K2PdF4", "space_group": "C2/m", "share_of_atoms": 0.467, "formation_energy_eV_per_atom": -2.387, "structure_is_from": "the Materials Project"}, {"formula": "KCdF3", "space_group": "Pnma", "share_of_atoms": 0.333, "formation_energy_eV_per_atom": -2.707, "structure_is_from": "the Materials Project"}, {"formula": "CdF2", "space_group": "Fm-3m", "share_of_atoms": 0.2, "formation_energy_eV_per_atom": -2.495, "structure_is_from": "the Materials Project"}], "energy_above_that_mixture_meV_per_atom": 36}, "notes_on_the_results": {"notes": ["Through its 6 F, Cd shares corners with 3 Cd (Cd–F–Cd 180°) and 3 Pd. Through its 6 F, Pd shares corners with 6 Cd. That count leaves out K.", "A non-collinear magnetic order, of which none was calculated, is likely to be lower.", "Without a U, the gap in r²SCAN of a compound with moments on an open d shell can be several times too narrow."]}, "run_times": {"relaxation_and_ground_state": ["The learned potential PET-MAD, first guess at the structure, which DFT may not use (15 atoms): 14 s on 4 vCPUs (AMD EPYC).", "r²SCAN single point, 6 runs: from 7 s (15 atoms, 36 k-points, light settings) to 35 s (15 atoms, 144 k-points, spin-polarised) on 4 vCPUs, summing to 1.7 min.", "r²SCAN single point, 3 runs (30 atoms, spin-polarised): from 8 s (18 k-points, light settings) to 29 s (72 k-points) on 16 vCPUs (Intel Xeon), summing to 53 s.", "r²SCAN relaxation (15 atoms, 36 k-points, spin-polarised, 5 steps): 9 s on 16 vCPUs (Intel Xeon).", "r²SCAN single point with band energies, 3 runs (30 atoms, 72 k-points, spin-polarised): from 26 s (bands at 10 k-points) to 81 s (bands at 74 k-points) on 16 vCPUs (Intel Xeon), summing to 2.7 min.", "Together these used 68 vCPU-minutes."]}}